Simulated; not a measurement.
{"formula": "Au12In3Al", "space_group": "P4/mmm", "property": "Mössbauer parameters", "of": {"nucleus": "197Au"}, "method": {"name": "r²SCAN", "program": "dft", "known_error": "Those of linear gold(I) were 11 to 38% too small, and those of square-planar gold(III) up to 1.9 mm/s off, most of all where the measured one is near zero."}, "notes": ["Spin–orbit coupling is left out, which can move the gradients at and beside Au and In. In our tests it moved some heavy elements' by next to nothing, and Bi's in Bi₂Se₃ by over half."], "caution": "Some of these results are doubtful; see the notes after them.", "values": {"sites": {"Au1": {"isomer_shift_mm_per_s": null, "quadrupole_splitting_mm_per_s": -0.9, "Vzz_1e21_V_per_m2": -8.49, "asymmetry": 0, "Vzz_axis": "along c"}, "Au2": {"isomer_shift_mm_per_s": null, "quadrupole_splitting_mm_per_s": -0.67, "Vzz_1e21_V_per_m2": -6.28, "asymmetry": 0, "Vzz_axis": "along c"}, "Au3": {"isomer_shift_mm_per_s": null, "quadrupole_splitting_mm_per_s": -0.83, "Vzz_1e21_V_per_m2": -7.83, "asymmetry": 0, "Vzz_axis": "along c"}, "Au4": {"isomer_shift_mm_per_s": null, "quadrupole_splitting_mm_per_s": -0.83, "Vzz_1e21_V_per_m2": -7.78, "asymmetry": 0.06, "Vzz_axis": "at right angles to c"}, "Au5": {"isomer_shift_mm_per_s": null, "quadrupole_splitting_mm_per_s": -0.97, "Vzz_1e21_V_per_m2": -9.1, "asymmetry": 0.06, "Vzz_axis": "at right angles to c"}}}, "structure": {"cell": {"a": 4.165, "c": 16.607}, "sites": [["Au", "1a", 0, 0, 0], ["Au", "1b", 0, 0, 0.5], ["Au", "2g", 0, 0, 0.2556], ["Au", "4i", 0, 0.5, 0.1275], ["Au", "4i", 0, 0.5, 0.3837], ["In", "1c", 0.5, 0.5, 0], ["In", "2h", 0.5, 0.5, 0.2544], ["Al", "1d", 0.5, 0.5, 0.5]], "relaxed_in": "r²SCAN", "starting_structure": "a calculated one from the Alexandria database"}, "ground_state": {"method": "r²SCAN", "program": "dft", "energy_above_hull_meV_per_atom": 44, "magnetic_order": "none"}, "notes_on_the_results": {"notes": ["The parameters are for atoms at rest. Velocities are for the γ ray of 77.3 keV. The splitting has the sign of eQVzz, for the ground level's tabulated quadrupole moment Q of +547 mb (Stone, IAEA, INDC(NDS)-0833, 2021). A site's number counts its element's sites in the structure's order.", "At Au1 the isomer shift comes out as +0.17 mm/s.", "At Au2 the isomer shift comes out as −0.09 mm/s.", "At Au3 the isomer shift comes out as +0.19 mm/s.", "At Au4 the isomer shift comes out as +0.01 mm/s.", "At Au4, a coarser mesh of k-points changes the quadrupole splitting by 0.06 mm/s.", "At Au5 the isomer shift comes out as +0.26 mm/s.", "By Löwdin's projections in the DFT code, Au1's d orbitals hold 9.73 electrons, and dxy + dx²−y² − (dxz + dyz)/2 − dz² is −0.04, with z along the axis of Vzz; Au3's d orbitals hold 9.72 electrons, and dxy + dx²−y² − (dxz + dyz)/2 − dz² is −0.04, with z along the axis of Vzz; Au5's d orbitals hold 9.71 electrons, and dxy + dx²−y² − (dxz + dyz)/2 − dz² is −0.04, with z along the axis of Vzz. These counts move charge from anions to cations, so they compare only between sites with like neighbours, and to about 0.03 electron. A positive imbalance makes Vzz more positive, but uneven p orbitals, which aren't counted, often outweigh it.", "The isomer shift is against a source in Pt, from the density at the nucleus by a straight line that is fitted to the measured shifts of 12 sites. It misses those by nearly a fifth of their range, so the shift isn't given as a value."]}, "run_times": {"this_property": ["r²SCAN single point with electric field gradients (16 atoms, 676 k-points): 2.3 min on 4 vCPUs (Intel Xeon).", "r²SCAN single point with electric field gradients on a coarser k-mesh as a check (16 atoms, 288 k-points): 32 s on 4 vCPUs (Intel Xeon).", "r²SCAN single point (16 atoms, 726 k-points): 34 s on 16 vCPUs (Intel Xeon).", "Together these used 20 vCPU-minutes."]}}